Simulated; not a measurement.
{"material": "amorphous Al₀.₆Zr₀.₄O₁.₇ on 4H-SiC", "family": "amorphous insulators on GaN and silicon carbide", "design": {"channel": "4H-SiC", "host": "Al", "guest": "Zr", "share": 0.4, "nitrogen": 0}, "what": "one cell of amorphous Al₀.₆Zr₀.₄O₁.₇", "formula": "Al24Zr16O68", "method": "Quenched from the melt with the learned potential PET-MAD, which also gave the vibrations, and relaxed with its cell in r²SCAN (our DFT code). The gap with vibrations is from one snapshot, so its difference from the gap at rest is noisy. A gap is at Γ. It passes over one filled level for every 20 anions, and up to as many empty ones that are spread over fewer than ten atoms. The optical permittivity is from r²SCAN in VASP.", "check_against_measurements": {"summary": "Barriers for holes were compared with 18 photoemission values from three groups, mostly of simple oxides on GaN. A change of insulator within one group's values was 0.63 eV off, against 1.03 eV for predicting no change, but among the metal oxides alone it was hardly better than predicting no change. Barriers for electrons failed the same check (1.6 eV off, no better than no change), and oxynitrides, the interface's own dipole and the other properties are unchecked.", "properties": {"barrier for holes": {"bar": "missed, with an error in a change of 0.63 eV, where 0.5 was allowed and predicting no change gives 1.03", "least_change_taken_as_resolved": "0.65 eV"}}, "failed": {"barrier for electrons": "an error in a change of 1.63 eV, against a bar of 0.50 and 1.60 for predicting no change"}}, "known_limit": "Against 12 measured cases on GaN and SiC, ten of this method's conduction edges were within about 0.8 eV, as often high as low. MgO's was about 3 eV too low, and that of an oxide of Al and Ti 1.5 eV too high. So a change in the barrier for electrons between insulators was no better than predicting none.", "caveats": ["By our own rule, a cell is partly crystallised if its cations' strongest Bragg peak is over half a perfect crystal's. Glassy ones have 0.15 to 0.4 of it, and some lie between.", "The hybrid's gaps of these glasses can miss those of real films by about 2 eV either way. Silica's is 9.9 eV against a measured 8.9 (Afanas'ev and Stesmans, 2000), and MgO's barriers on GaN are 2.3 eV for holes and 0.1 for electrons, against a measured 1.2 and 2.8 (Supardan and colleagues, 2019)."], "quench_ps": 13.8, "partly_crystallised": false, "density_g_cm3": 4.076, "optical_permittivity_zz": 3.464, "gap_ev": {"r2scan": 4.524, "hse06": 5.57, "dielectric_dependent_pbe0": 6.715, "dielectric_dependent_pbe0_with_vibrations": 6.512}, "cations": {"Al": {"anions_around": 4.625, "median_bond_angstrom": 1.817}, "Zr": {"anions_around": 6.375, "median_bond_angstrom": 2.123}}, "largest_force_left_ev_angstrom": 0.049, "structure_from_learned_potential": {"lattice_angstrom": [[10.943, 0.0, 0.0], [0.0, 10.943, 0.0], [0.0, 0.0, 10.943]], "sites_fractional": [["Zr", 0.5697, 0.1622, 0.1582], ["Al", 0.8784, 0.0209, 0.7477], ["Zr", 0.1276, 0.8988, 0.3786], ["O", 0.7922, 0.8946, 0.7022], ["Al", 0.6347, 0.0413, 0.4261], ["O", 0.5503, 0.7206, 0.4224], ["Al", 0.2586, 0.6071, 0.2547], ["Zr", 0.4845, 0.4661, 0.1788], ["O", 0.6306, 0.818, 0.878], ["O", 0.4215, 0.6417, 0.228], ["O", 0.1633, 0.7301, 0.6558], ["Zr", 0.8488, 0.6552, 0.9431], ["O", 0.5409, 0.2836, 0.7195], ["O", 0.5406, 0.4547, 0.4877], ["O", 0.6391, 0.577, 0.2839], ["O", 0.8193, 0.2663, 0.0187], ["Zr", 0.1282, 0.5957, 0.9955], ["O", 0.0285, 0.7407, 0.9585], ["Al", 0.6701, 0.8611, 0.0497], ["Zr", 0.3775, 0.4399, 0.5934], ["Al", 0.6382, 0.5814, 0.4495], ["Al", 0.3671, 0.9752, 0.3099], ["O", 0.0048, 0.4112, 0.7213], ["O", 0.3504, 0.1946, 0.8852], ["Zr", 0.5362, 0.6554, 0.8914], ["O", 0.1019, 0.2148, 0.802], ["O", 0.4383, 0.542, 0.7576], ["Al", 0.7628, 0.5073, 0.2057], ["Al", 0.7065, 0.3766, 0.9557], ["O", 0.1608, 0.6631, 0.3692], ["O", 0.5696, 0.7256, 0.0753], ["O", 0.1761, 0.2131, 0.2746], ["O", 0.7002, 0.0934, 0.787], ["O", 0.7639, 0.4089, 0.5719], ["O", 0.3015, 0.834, 0.4059], ["Zr", 0.8424, 0.9501, 0.2789], ["O", 0.3134, 0.454, 0.277], ["Al", 0.7464, 0.1335, 0.9472], ["O", 0.1184, 0.2192, 0.5398], ["Al", 0.127, 0.8843, 0.6942], ["Zr", 0.2032, 0.3504, 0.1583], ["O", 0.59, 0.8698, 0.6218], ["O", 0.6262, 0.1856, 0.5004], ["O", 0.4928, 0.0104, 0.8085], ["O", 0.8608, 0.4763, 0.3273], ["Zr", 0.346, 0.402, 0.8969], ["Al", 0.2096, 0.1119, 0.8657], ["O", 0.7483, 0.6617, 0.5388], ["O", 0.8709, 0.6489, 0.766], ["O", 0.8596, 0.6188, 0.1418], ["O", 0.8254, 0.835, 0.0046], ["Al", 0.3788, 0.9015, 0.828], ["O", 0.4233, 0.0994, 0.2152], ["O", 0.2367, 0.6964, 0.1165], ["O", 0.3724, 0.2832, 0.476], ["O", 0.7558, 0.9342, 0.453], ["O", 0.1898, 0.9661, 0.2235], ["O", 0.4456, 0.8644, 0.2116], ["O", 0.2638, 0.0468, 0.4246], ["O", 0.9621, 0.8044, 0.3165], ["O", 0.1811, 0.4063, 0.973], ["Al", 0.1058, 0.0948, 0.1546], ["O", 0.3366, 0.6245, 0.5583], ["O", 0.3846, 0.7991, 0.9479], ["Al", 0.0077, 0.0989, 0.5265], ["Al", 0.5657, 0.7433, 0.2531], ["Al", 0.2385, 0.2001, 0.4268], ["O", 0.6995, 0.8411, 0.2191], ["O", 0.5964, 0.2381, 0.958], ["O", 0.3789, 0.3326, 0.0852], ["O", 0.2387, 0.5899, 0.8526], ["O", 0.0096, 0.9282, 0.7892], ["O", 0.4923, 0.9711, 0.4263], ["Al", 0.3879, 0.7619, 0.1032], ["Zr", 0.9788, 0.3144, 0.9169], ["Al", 0.1594, 0.6136, 0.5267], ["Zr", 0.4372, 0.8148, 0.5246], ["O", 0.6653, 0.4258, 0.107], ["O", 0.9582, 0.0127, 0.1429], ["O", 0.9813, 0.0482, 0.3766], ["O", 0.3987, 0.7866, 0.7176], ["O", 0.6615, 0.0269, 0.0403], ["O", 0.2434, 0.9722, 0.7763], ["O", 0.6912, 0.0878, 0.28], ["O", 0.7904, 0.3384, 0.8145], ["O", 0.1075, 0.5195, 0.1861], ["Al", 0.7367, 0.8219, 0.5688], ["Al", 0.131, 0.3287, 0.6656], ["Al", 0.5294, 0.2976, 0.4335], ["Zr", 0.7202, 0.26, 0.6607], ["O", 0.2839, 0.3531, 0.7273], ["O", 0.1493, 0.036, 0.9965], ["O", 0.19, 0.4547, 0.5554], ["O", 0.0657, 0.2406, 0.0758], ["O", 0.6864, 0.5461, 0.9082], ["O", 0.5492, 0.3121, 0.2774], ["Al", 0.6379, 0.9357, 0.7631], ["Al", 0.3028, 0.6582, 0.7223], ["O", 0.4459, 0.5312, 0.0006], ["O", 0.8869, 0.1329, 0.6294], ["Al", 0.5035, 0.1716, 0.8314], ["Zr", 0.9914, 0.9265, 0.9775], ["Zr", 0.9765, 0.611, 0.3032], ["Zr", 0.8868, 0.5295, 0.6346], ["O", 0.9618, 0.4977, 0.9596], ["O", 0.9957, 0.5988, 0.504], ["O", 0.078, 0.9535, 0.5603], ["O", 0.8915, 0.0739, 0.9033]]}, "structure_after_r2scan": {"lattice_angstrom": [[11.161, -0.124, -0.161], [-0.124, 10.623, -0.001], [-0.161, -0.001, 10.982]], "sites_fractional": [["Zr", 0.5795, 0.1719, 0.1562], ["Al", 0.8752, 0.022, 0.7482], ["Zr", 0.1315, 0.8874, 0.3758], ["O", 0.7893, 0.89, 0.7012], ["Al", 0.6389, 0.0428, 0.4182], ["O", 0.549, 0.7246, 0.4202], ["Al", 0.2837, 0.6507, 0.2814], ["Zr", 0.4751, 0.4638, 0.1858], ["O", 0.6326, 0.817, 0.8734], ["O", 0.4363, 0.6474, 0.2221], ["O", 0.1559, 0.7213, 0.6622], ["Zr", 0.853, 0.6507, 0.9455], ["O", 0.5435, 0.2818, 0.7161], ["O", 0.5335, 0.4581, 0.495], ["O", 0.6402, 0.5747, 0.2872], ["O", 0.8184, 0.2697, 0.028], ["Zr", 0.132, 0.6009, 0.0012], ["O", 0.0297, 0.7452, 0.9655], ["Al", 0.6769, 0.8612, 0.0471], ["Zr", 0.3703, 0.4432, 0.5922], ["Al", 0.6328, 0.5828, 0.4503], ["Al", 0.3699, 0.9727, 0.2873], ["O", 0.0023, 0.4072, 0.7161], ["O", 0.3506, 0.1975, 0.8896], ["Zr", 0.5449, 0.6483, 0.8901], ["O", 0.1046, 0.218, 0.81], ["O", 0.4359, 0.5571, 0.7537], ["Al", 0.7534, 0.4951, 0.2094], ["Al", 0.7053, 0.3733, 0.9606], ["O", 0.1498, 0.6681, 0.3717], ["O", 0.5763, 0.7245, 0.0692], ["O", 0.1816, 0.2115, 0.2855], ["O", 0.7112, 0.087, 0.7858], ["O", 0.7591, 0.4079, 0.5741], ["O", 0.3138, 0.8089, 0.3628], ["Zr", 0.8481, 0.9538, 0.2777], ["O", 0.3068, 0.4791, 0.2866], ["Al", 0.7507, 0.1355, 0.9455], ["O", 0.1273, 0.2042, 0.5491], ["Al", 0.1224, 0.8801, 0.6993], ["Zr", 0.1947, 0.3627, 0.1745], ["O", 0.5881, 0.8722, 0.6142], ["O", 0.6236, 0.1827, 0.5026], ["O", 0.4965, 0.0143, 0.8039], ["O", 0.8573, 0.4633, 0.3256], ["Zr", 0.3329, 0.4074, 0.9051], ["Al", 0.2092, 0.1136, 0.8736], ["O", 0.7461, 0.6611, 0.5383], ["O", 0.8677, 0.6461, 0.7685], ["O", 0.846, 0.6079, 0.1384], ["O", 0.8281, 0.8366, 0.0028], ["Al", 0.379, 0.9068, 0.8205], ["O", 0.4306, 0.1051, 0.2014], ["O", 0.2481, 0.6976, 0.1213], ["O", 0.3705, 0.2768, 0.4831], ["O", 0.7571, 0.936, 0.4495], ["O", 0.1923, 0.9661, 0.225], ["O", 0.4561, 0.8714, 0.1902], ["O", 0.2758, 0.0251, 0.43], ["O", 0.9618, 0.803, 0.3085], ["O", 0.1761, 0.409, 0.983], ["Al", 0.1076, 0.0983, 0.1615], ["O", 0.3266, 0.6287, 0.5533], ["O", 0.3906, 0.7908, 0.9317], ["Al", 0.0088, 0.0895, 0.53], ["Al", 0.5723, 0.7469, 0.249], ["Al", 0.2415, 0.184, 0.4373], ["O", 0.705, 0.8417, 0.2173], ["O", 0.5966, 0.2351, 0.9536], ["O", 0.3618, 0.3392, 0.0966], ["O", 0.2395, 0.5904, 0.8558], ["O", 0.007, 0.9312, 0.788], ["O", 0.4957, 0.9731, 0.4083], ["Al", 0.3995, 0.7567, 0.0886], ["Zr", 0.9771, 0.3104, 0.9222], ["Al", 0.1505, 0.6093, 0.5282], ["Zr", 0.4343, 0.8253, 0.5128], ["O", 0.6514, 0.4059, 0.1139], ["O", 0.9619, 0.014, 0.1443], ["O", 0.989, 0.0459, 0.3771], ["O", 0.3814, 0.8075, 0.6951], ["O", 0.6713, 0.0289, 0.0412], ["O", 0.2383, 0.9729, 0.7861], ["O", 0.6977, 0.0968, 0.2785], ["O", 0.7904, 0.3312, 0.8211], ["O", 0.0875, 0.5199, 0.1801], ["Al", 0.7329, 0.8236, 0.5655], ["Al", 0.1298, 0.3255, 0.6697], ["Al", 0.5238, 0.296, 0.4433], ["Zr", 0.7176, 0.2566, 0.6636], ["O", 0.2841, 0.3565, 0.7298], ["O", 0.1491, 0.0411, 0.0039], ["O", 0.1843, 0.4483, 0.5549], ["O", 0.0614, 0.2451, 0.088], ["O", 0.6899, 0.5383, 0.9143], ["O", 0.5396, 0.3133, 0.2886], ["Al", 0.6381, 0.9345, 0.7586], ["Al", 0.3016, 0.6643, 0.7237], ["O", 0.4499, 0.5294, 0.0002], ["O", 0.8906, 0.1293, 0.6258], ["Al", 0.4964, 0.1782, 0.8314], ["Zr", 0.9915, 0.9326, 0.978], ["Zr", 0.9713, 0.6028, 0.2984], ["Zr", 0.8862, 0.5295, 0.6336], ["O", 0.9661, 0.4989, 0.9562], ["O", 0.9908, 0.5948, 0.5014], ["O", 0.082, 0.9406, 0.5573], ["O", 0.8987, 0.088, 0.9023]]}, "run_times": ["r²SCAN and HSE06 on the channel's crystal in our DFT code (8 atoms): 8 s on 16 vCPUs (Intel Xeon).", "melt, quench and vibrations of the glass with PET-MAD, 6 runs (108 atoms): 985 to 3,198 s each on 4 vCPUs (AMD EPYC, Intel Xeon).", "r²SCAN relaxation of the glass in our DFT code, 6 runs (108 atoms): 69 to 282 s each on 16 vCPUs (AMD EPYC, Intel Xeon).", "levels of the glass in our DFT code, once with HSE06 and twice with dielectric-dependent PBE0, 6 runs (108 atoms): 236 to 320 s each on 16 vCPUs (AMD EPYC).", "melt and quench of the insulator on the channel with PET-MAD, 10 runs (288 atoms): 1,378 to 4,915 s each on 16 vCPUs (AMD EPYC, Intel Xeon).", "r²SCAN relaxation of the stack in our DFT code, 10 runs (384 atoms): 168 to 424 s each on 16 vCPUs (AMD EPYC, Intel Xeon)."]}